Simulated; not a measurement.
{"formula": "LaPd2Au", "space_group": "R-3m", "property": "plasma frequency and Fermi velocity", "method": {"name": "r²SCAN", "program": "The DFT code and BoltzTraP2 26.3.1", "known_error": "In our tests on 28 metals, its plasma frequencies missed the measured ones by 13% in the median and were mostly too high, most of all in the magnets Fe and FeSn, at 1.7 and 2.6 times the measured."}, "notes": ["BoltzTraP2 interpolated the bands from 288 irreducible k-points. The sums over the Fermi surface are at 300 K, without spin–orbit coupling. The plasma frequency is Drude's, unscreened. All electrons are taken to have one mean free path λ, which isn't calculated. Correlations that make electrons heavier are left out."], "structure": {"cell": {"a": 4.633, "c": 13.729}, "sites": [["La", "3a", 0, 0, 0], ["Pd", "6c", 0, 0, 0.2099], ["Au", "3b", 0, 0, 0.5]], "relaxed_in": "r²SCAN", "starting_structure": "a calculated one from the Alexandria database"}, "values": {"plasma_frequency_eV": 4.86, "rms_fermi_velocity_1e5_m_per_s": 7.09, "resistivity_times_mean_free_path_1e-16_ohm_m2": 15.0, "lowest_plasma_frequency_eV": 3.4, "highest_plasma_frequency_eV": 5.45, "resistivity_times_mean_free_path_along_best_axis_1e-16_ohm_m2": 12.2, "resistivity_times_mean_free_path_along_worst_axis_1e-16_ohm_m2": 28.2}, "ground_state": {"method": "r²SCAN", "program": "dft", "energy_above_hull_meV_per_atom": 86, "magnetic_order": "none"}, "notes_on_the_results": {"notes": ["The plasma frequency is 5.45 eV in the ab plane and 3.40 along c, with a root mean square of 4.86. On their own k-mesh, these sums have 0.38 states per eV and atom at the Fermi level.", "The resistivity times λ is 12.2 × 10⁻¹⁶ Ω m² in the ab plane and 28.2 along c, with a harmonic mean of 15.0.", "The remaining notes are on the crystal's structure and ground state.", "Another structure of this formula, one from Alexandria in space group Pmma, lies 63 meV per atom below the crystal."]}, "run_times": {"this_property": ["r²SCAN single point with band energies, 3 runs (4 atoms, 675 k-points): from 12 s (bands at 94 k-points) to 29 s (bands at 288 k-points) on 4 vCPUs (Intel Xeon), summing to 62 s.", "BoltzTraP2, band interpolation and Boltzmann transport, 2 runs (4 atoms, 2 bands): 8 s (94 irreducible k-points) and 8 s (288 irreducible k-points) on 4 vCPUs (AMD EPYC).", "Together these used 5.2 vCPU-minutes."]}}